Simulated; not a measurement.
{"formula": "AlP", "crystal": "AlP", "space_group": "F-43m", "property": "how much a point defect lowers the lattice thermal conductivity", "of": {"defect": "O between the atoms", "charge": -2, "unpaired_electrons": 0, "masses_amu": {"O": 16.0}, "1e20_per_cm3_as_percent_of_the_atoms": 0.2}, "series": ["Defects between the atoms in AlP, at a charge of −2, as scatterers of heat", "O between the atoms in AlP, at each charge, as a scatterer of heat", "O between the atoms in different crystals, at a charge of −2, as a scatterer of heat"], "method": {"programs": "VASP 6.6.1 for the forces, phono3py 4.13 for three-phonon scattering and the Boltzmann equation, FourPhonon 1.3 for four-phonon scattering, and our own scripts for the sum over the three lowest branches, isotope scattering (by Tamura's formula), relaxations, force constants and T-matrix", "steps": ["The defect's spin and starting structure were taken from a separate search of ours in VASP, among several structures. By that search's energies in r²SCAN, set against HSE06's band edges, this is its stable charge for Fermi levels from 1.71 to 2.28 eV above the valence-band top, in a gap of 2.28 eV.", "It was relaxed in r²SCAN in supercells of 64 and 216 sites, and from r²SCAN's structure in HSE06 and in PBEsol in 64, each at that method's own lattice constants, in a uniform background charge. Since one k-point can distort a defect in the small supercell, r²SCAN relaxed it there with 4 symmetric ones, and the force that one alone then leaves was taken out of the other two methods' relaxations. Its distances and stretching constants are given for the large supercell in r²SCAN, and for the small one in the other two.", "In each of those, force constants were calculated for the guest and its first neighbours, and for any far-moved or spin-bearing atoms and their neighbours, by moves of ±0.02 Å, with symmetry used for equivalent atoms. HSE06 and PBEsol take the change from the small supercell to the large one from r²SCAN. Further out, to about 11 Å, the change in the force constants comes from the defect's strain and the pure crystal's third-order constants.", "Each phonon's rate of scattering is the T-matrix's, which holds to all orders for one defect in an endless crystal (after Mingo and others, 2010). It's averaged over the defect's orientations, multiplied by the concentration, and added to the phonon's other rates. A rate that is given for a frequency is a weighted mean over the phonons within about 12% of it, each scaled to it as the fourth power (or within about 20% and as the square, for the pure crystal's). So near a sharp resonance it can be far from the rate at that very frequency. Mass and bonds interfere, so their separate parts don't add up to the whole. A resonance here is a frequency at which one scattering channel's phase shift rises through an odd multiple of π/2, where that channel scatters as strongly as it can. It may be sharp or very broad, and is counted only if the shift goes on by at least 0.1π before it falls back. The shifts are found with the crystal's spectrum smoothed over about 0.2% of its highest frequency, so a resonance that needs a sharper feature of that spectrum, such as a flat band's edge, isn't counted. In 200 tests on coarser grids of frequencies and wavevectors, 96% gave the same result within 3%. In the others the lowest resonance moved by up to 60%, or was found on only one grid.", "The pure crystal was relaxed in each method, at 0 K and with no thermal expansion. HSE06's was relaxed in r²SCAN with the hybrid's change in the forces and stress added, as found in a supercell of 64 atoms.", "Its harmonic force constants come from moving each atom by ±0.02 Å, in r²SCAN in a supercell of 216 atoms. HSE06's and PBEsol's are those, plus the method's own difference from r²SCAN in 64 atoms. Each supercell has one k-point, away from Γ, and a cutoff of 420 eV. The dipoles' long-range part has VASP's Born charges in PBEsol, and the electronic permittivity in r²SCAN from our DFT code. It's multiplied by 1.00 in HSE06 and 0.90 in PBEsol, as fitted to their distant force constants.", "Its third- and fourth-order constants were fitted to the forces in small, randomly shaken supercells, in r²SCAN and in PBEsol. HSE06 has no fit of its own. It takes r²SCAN's, with the third order multiplied by 1.00, the ratio of the two methods' cubic forces in one shaken supercell.", "The conductivity is the lattice's alone, with three-phonon, four-phonon and natural isotope scattering, and is a mean over directions unless one is named. Relaxation times were summed over a mesh of 29,791 wavevectors, except in the three lowest branches, which our own script summed over 6,000 distinct ones that crowd towards Γ. There the three- and four-phonon rates are interpolated, with the three-phonon ones near Γ calculated on meshes two and four times as fine. For longer waves than were calculated, both are taken to fall as the square of the frequency. What the full solution of the Boltzmann equation adds to the relaxation times' result was taken from a mesh of 9,261 wavevectors, and the tunnelling between branches was added."], "known_error": "This method missed our pass mark against measurements at 300 K. For 11 impurities that give few free carriers, r²SCAN's added thermal resistivity is typically off by a factor of 1.6, either way, where the mark was 1.5. The worst three are off by 2.5 to 3, and the conductivity itself typically by 22%. Of 21 pairs of their samples that differ clearly, 15 are in the right order. A twelfth impurity gave no result. No interstitial is in that check. It's much worse for dopants that give free carriers. For five in Si, 3C-SiC and GaN, the measured added resistivity is typically four times r²SCAN's, and can be far more, probably because the carriers' own scattering is left out. So these values aren't those of a crystal with that many free carriers. The change in the force constants is cut off beyond the nearest atoms, in every method alike. Against r²SCAN's own forces for a frozen sound wave, on ten dopants, that put the bonds' part of the scattering off by about 10% in the middle of the acoustic band, and by a typical factor of 1.5 (2.7 at worst) at the lowest frequencies tested, either way. Against published calculations of 12 defects, r²SCAN's added resistivity is within 40% for nine. For three shallow dopants it's about two to four times smaller than theirs, which we haven't explained."}, "results": {"r²SCAN": {"mean_conductivity_at_300_K_without_free_carriers_W_per_m_K": {"pure": 107, "1e17 per cm³": 107, "1e18 per cm³": 105, "1e19 per cm³": 91.8, "1e20 per cm³": 50.6, "1e21 per cm³": 19.4}, "defects_per_cm3_that_lower_it_by": {"a tenth": 6.3e+18, "half": 8.5e+19}, "with_1e20_defects_per_cm3": {"fall_at_300_K_percent": 53, "added_thermal_resistivity_at_300_K_m_K_per_kW": 10, "conductivity_at_300_K_with_part_of_the_scattering_W_per_m_K": {"the change of the bonds alone, as if the guest had no mass": 53.2}, "other_conductivities_W_per_m_K": {"at 200 K": {"pure": 195, "with_defects": 73.0}, "at 400 K": {"pure": 73.8, "with_defects": 40.0}, "at 600 K": {"pure": 44.3, "with_defects": 28.6}, "with boundaries that limit free paths to 20 nm, at 300 K": {"pure": 14.5, "with_defects": 9.52}, "with boundaries that limit free paths to 100 nm, at 300 K": {"pure": 37.5, "with_defects": 18.0}, "with boundaries that limit free paths to 1000 nm, at 300 K": {"pure": 76.3, "with_defects": 31.9}}, "below_which_half_of_the_heat_is_carried_by_relaxation_times_at_300_K": {"frequency_THz": {"pure": 3.4}, "free_path_nm": {"pure": 190}}, "mean_scattering_rates_of_phonons_at_300_K_per_ns": {"1 THz": {"by_the_defects": 0.22, "by_their_bonds_alone": 0.2, "in_the_pure_crystal": 2.7}, "1.5 THz": {"by_the_defects": 1.2, "by_their_bonds_alone": 1.1, "in_the_pure_crystal": 5.5}, "2 THz": {"by_the_defects": 4.3, "by_their_bonds_alone": 3.9, "in_the_pure_crystal": 6.9}, "3 THz": {"by_the_defects": 36, "by_their_bonds_alone": 27, "in_the_pure_crystal": 25}, "4 THz": {"by_the_defects": 130, "by_their_bonds_alone": 120, "in_the_pure_crystal": 40}, "6 THz": {"by_the_defects": 120, "by_their_bonds_alone": 110, "in_the_pure_crystal": 56}}}, "lowest_resonance": {"frequency_THz": 5.1}, "the_guest's_neighbours": [{"to": "4 Al", "stretching_constant_eV_per_Å2": 2.5}, {"to": "6 P", "distance_Å": 2.89, "stretching_constant_eV_per_Å2": 3.1}], "principal_stiffnesses_against_moving_that_atom_alone_eV_per_Å2": {"O": [11.6, 11.6, 11.6]}}, "HSE06": {"mean_conductivity_at_300_K_without_free_carriers_W_per_m_K": {"pure": 107, "1e17 per cm³": 107, "1e18 per cm³": 105, "1e19 per cm³": 92.0, "1e20 per cm³": 51.1, "1e21 per cm³": 19.7}, "defects_per_cm3_that_lower_it_by": {"a tenth": 6.7e+18, "half": 8.8e+19}, "with_1e20_defects_per_cm3": {"fall_at_300_K_percent": 52, "added_thermal_resistivity_at_300_K_m_K_per_kW": 10, "conductivity_at_300_K_with_part_of_the_scattering_W_per_m_K": {"the change of the bonds alone, as if the guest had no mass": 53.8}, "other_conductivities_W_per_m_K": {"at 200 K": {"pure": 194, "with_defects": 73.7}, "at 400 K": {"pure": 73.2, "with_defects": 40.3}, "at 600 K": {"pure": 44.3, "with_defects": 28.9}, "with boundaries that limit free paths to 20 nm, at 300 K": {"pure": 14.3, "with_defects": 9.45}, "with boundaries that limit free paths to 100 nm, at 300 K": {"pure": 36.7, "with_defects": 18.0}, "with boundaries that limit free paths to 1000 nm, at 300 K": {"pure": 75.0, "with_defects": 32.0}}, "below_which_half_of_the_heat_is_carried_by_relaxation_times_at_300_K": {"frequency_THz": {"pure": 3.2}, "free_path_nm": {"pure": 220}}, "mean_scattering_rates_of_phonons_at_300_K_per_ns": {"1 THz": {"by_the_defects": 0.21, "by_their_bonds_alone": 0.2, "in_the_pure_crystal": 2.7}, "1.5 THz": {"by_the_defects": 1.2, "by_their_bonds_alone": 1.1, "in_the_pure_crystal": 5.5}, "2 THz": {"by_the_defects": 4.4, "by_their_bonds_alone": 3.9, "in_the_pure_crystal": 6.8}, "3 THz": {"by_the_defects": 39, "by_their_bonds_alone": 29, "in_the_pure_crystal": 24}, "4 THz": {"by_the_defects": 130, "by_their_bonds_alone": 120, "in_the_pure_crystal": 42}, "6 THz": {"by_the_defects": 100, "by_their_bonds_alone": 100, "in_the_pure_crystal": 55}}}, "lowest_resonance": {"frequency_THz": 5.1}, "the_guest's_neighbours": [{"to": "4 Al"}, {"to": "6 P", "distance_Å": 2.88, "stretching_constant_eV_per_Å2": 3.0}], "principal_stiffnesses_against_moving_that_atom_alone_eV_per_Å2": {"O": [11.3, 11.3, 11.3]}}, "PBEsol": {"mean_conductivity_at_300_K_without_free_carriers_W_per_m_K": {"pure": 84.3, "1e17 per cm³": 84.2, "1e18 per cm³": 83.2, "1e19 per cm³": 75.0, "1e20 per cm³": 44.9, "1e21 per cm³": 17.9}, "defects_per_cm3_that_lower_it_by": {"a tenth": 8.9e+18, "half": 1.2e+20}, "with_1e20_defects_per_cm3": {"fall_at_300_K_percent": 47, "added_thermal_resistivity_at_300_K_m_K_per_kW": 10, "conductivity_at_300_K_with_part_of_the_scattering_W_per_m_K": {"the change of the bonds alone, as if the guest had no mass": 46.9}, "other_conductivities_W_per_m_K": {"at 200 K": {"pure": 153, "with_defects": 65.5}, "at 400 K": {"pure": 57.6, "with_defects": 35.0}, "at 600 K": {"pure": 34.6, "with_defects": 24.5}, "with boundaries that limit free paths to 20 nm, at 300 K": {"pure": 12.0, "with_defects": 8.26}, "with boundaries that limit free paths to 100 nm, at 300 K": {"pure": 28.6, "with_defects": 15.6}, "with boundaries that limit free paths to 1000 nm, at 300 K": {"pure": 57.2, "with_defects": 27.9}}, "below_which_half_of_the_heat_is_carried_by_relaxation_times_at_300_K": {"frequency_THz": {"pure": 2.6}, "free_path_nm": {"pure": 310}}, "mean_scattering_rates_of_phonons_at_300_K_per_ns": {"1 THz": {"by_the_defects": 0.29, "by_their_bonds_alone": 0.27, "in_the_pure_crystal": 3.0}, "1.5 THz": {"by_the_defects": 1.7, "by_their_bonds_alone": 1.6, "in_the_pure_crystal": 6.0}, "2 THz": {"by_the_defects": 6.1, "by_their_bonds_alone": 5.6, "in_the_pure_crystal": 7.8}, "3 THz": {"by_the_defects": 74, "by_their_bonds_alone": 60, "in_the_pure_crystal": 37}, "4 THz": {"by_the_defects": 130, "by_their_bonds_alone": 120, "in_the_pure_crystal": 71}, "6 THz": {"by_the_defects": 110, "by_their_bonds_alone": 100, "in_the_pure_crystal": 87}}}, "lowest_resonance": {"frequency_THz": 4.8}, "the_guest's_neighbours": [{"to": "4 Al", "distance_Å": 1.97, "stretching_constant_eV_per_Å2": 2.3}, {"to": "6 P", "distance_Å": 2.89, "stretching_constant_eV_per_Å2": 2.7}], "principal_stiffnesses_against_moving_that_atom_alone_eV_per_Å2": {"O": [10.5, 10.5, 10.5]}}}, "structure": {"host": {"cell_in_Å": {"r²SCAN": {"a": 5.473}, "HSE06": {"a": 5.47}, "PBEsol": {"a": 5.471}}, "sites_in_r²SCAN": [["Al", "4a", 0.0, 0.0, 0.0], ["P", "4c", 0.25, 0.25, 0.25]], "starting_structure": "a measured one from the Crystallography Open Database"}, "the_guest's_place_in_r²SCAN_as_fractions_of_the_cell": [0.25, 0.25, 0.75], "nearby_atoms_in_r²SCAN_in_Å_from_the_guest_with_x_along_a_and_y_in_the_plane_of_a_and_b": [["O", 0.0, 0.0, 0.0], ["Al", -1.13, -1.13, 1.13], ["Al", 1.13, 1.13, 1.13], ["Al", -1.13, 1.13, -1.13], ["Al", 1.13, -1.13, -1.13], ["P", 0.0, 0.0, 2.89], ["P", -2.89, 0.0, 0.0], ["P", 0.0, 2.89, 0.0], ["P", 0.0, -2.89, 0.0], ["P", 2.89, 0.0, 0.0], ["P", 0.0, 0.0, -2.89]]}, "notes": {"on all the methods": ["These values are for this defect alone, spread at random, with no clusters or precipitates. The higher concentrations may be far more than the crystal can dissolve.", "A charged defect comes with free carriers or with other defects that balance its charge, and their own scattering is left out, as is any heat that carriers conduct. For a shallow dopant, the free carriers can scatter more than the dopant does.", "The charge's pull on the ions is included only within the supercell. In 16 tests in r²SCAN, carrying it on to 11 Å by Coulomb's law typically raised the added resistivity by about 10% (from −4 to +21%), so it's probably a little low here, unless other charges screen that pull. The rates at the lowest frequencies typically rose by half, and at most nearly threefold, while some others fell. In 56 more tests it moved the lowest resonance by over 10% in about a tenth, and at most by a factor of two.", "Spin–orbit coupling is left out.", "In r²SCAN, the added resistivity at 1e20 per cm³ changes by 0.14% without the finest mesh of wavevectors, by relaxation times.", "The pure crystal's own force constants and scattering rates were calculated once beforehand, in 86 core-hours, which the runs below leave out.", "VASP prints its BRMIX warning once in a charged cell's first, rough run, since that starts from neutral atoms' density. That one is harmless."]}, "run_times": ["r²SCAN relaxation in VASP, 2 runs (65 to 217 atoms): 526 to 1,019 s each on 32 vCPUs (AMD EPYC, Intel Xeon).", "r²SCAN relaxation in VASP (65 atoms): 81 s on 16 vCPUs (AMD EPYC).", "r²SCAN force constants in VASP (65 atoms): 832 s on 16 vCPUs (AMD EPYC).", "the change in the force constants, and the supercell's stability, 4 runs: 1 to 3 s each on 4 vCPUs (AMD EPYC, Intel Xeon).", "r²SCAN force constants in VASP, 4 runs (217 atoms): 1,163 to 1,667 s each on 32 vCPUs (AMD EPYC, Intel Xeon).", "the T-matrix, and the Boltzmann equation in phono3py, 3 runs: 290 to 431 s each on 16 vCPUs (AMD EPYC, Intel Xeon).", "the scattering's phase shifts, for any resonances, 3 runs: 56 to 75 s each on 16 vCPUs (AMD EPYC, Intel Xeon).", "HSE06 relaxation in VASP (65 atoms): 595 s on 16 vCPUs (AMD EPYC).", "HSE06 force constants in VASP (65 atoms): 2,196 s on 16 vCPUs (AMD EPYC).", "PBEsol relaxation in VASP (65 atoms): 111 s on 16 vCPUs (AMD EPYC).", "PBEsol force constants in VASP (65 atoms): 222 s on 16 vCPUs (AMD EPYC)."]}